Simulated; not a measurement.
{"formula": "Rb3LiPtO4", "space_group": "C2/c", "property": "relaxed structure and formation energy", "method": {"name": "r²SCAN", "program": "our DFT code", "known_error": "On oxides and halides in our tests, it missed measured formation enthalpies by 0.07 eV per atom and volumes by 1% on average. Its competing phases and elements may have used any of our builds. Put on one zero, their energies agreed within 0.13 meV per atom in nine of ten, but about one magnetic run in fifty ended in another state."}, "notes": ["A learned potential took the relaxation's first steps, and DFT finished it. No distortion of lower symmetry was looked for, except any that an order of spins or orbitals brings, so the crystal may be unstable against one.", "The values with spin–orbit coupling rest on a further run, with no atom moved and the spins started along c. All the others leave it out. In our tests on six compounds, our DFT code and VASP differed by 0.01 eV per atom on average in the coupling's effect on the formation energy.", "The hull is built from a list of measured and predicted phases of these elements, in the same method. Most of those were relaxed by a learned potential and then loosely by DFT, which in a few left the potential's cell as it was.", "In our tests the cohesive energies of 22 transition metals missed by 0.4 eV per atom on average, and a compound carries its elements' errors in proportion.", "A label such as Rb1 counts that element's sites, in the structure's order.", "The formation energy is relative to bcc Rb, bcc Li, fcc Pt and O₂ molecules.", "Our list of phases has no other structure of this formula, so none was compared.", "The magnetic orders were compared without spin–orbit coupling, which is strong on Pt, and can change which is lowest.", "r²SCAN can choose the wrong magnetic order, or give one to a crystal that really has none."], "caution": "Some of these results are doubtful; see the notes after them.", "structure": {"cell": {"a": 10.89, "b": 10.127, "c": 6.081, "beta": 105.13}, "sites": [["Rb", "4e", 0, 0.0921, 0.25], ["Rb", "8f", 0.1607, 0.4089, 0.4838], ["Li", "4e", 0, 0.7738, 0.25], ["Pt", "4c", 0.25, 0.25, 0], ["O", "8f", 0.0931, 0.3223, 0.0202], ["O", "8f", 0.1544, 0.1406, 0.7394]], "relaxed_in": "r²SCAN", "before_relaxation": {"source": "a guess, made by putting other elements into another crystal's structure, and relaxing or resizing it with learned potentials", "space_group": "C2/c", "cell": {"a": 10.869, "b": 10.117, "c": 6.125, "beta": 105.52}, "sites": [["Rb", "4e", 0, 0.0958, 0.25], ["Rb", "8f", 0.1577, 0.4111, 0.4783], ["Li", "4e", 0, 0.7669, 0.25], ["Pt", "4c", 0.25, 0.25, 0], ["O", "8f", 0.0887, 0.3222, 0.0218], ["O", "8f", 0.1557, 0.14, 0.7511]]}}, "values": {"formation_energy_eV_per_atom": -1.363, "energy_above_hull_meV_per_atom": 0, "cohesive_energy_eV_per_atom": 3.68, "band_gap_eV": 0.32, "gap_is_direct": true, "least_direct_gap_eV": 0.32, "density_g_per_cm3": 5.36, "volume_Å3_per_atom": 17.98, "magnetic_order": "antiferromagnetic", "kind_of_order_is_decided_in_this_method": false, "net_moment_μB_per_formula_unit": 0.0, "formation_energy_with_spin_orbit_eV_per_atom": -1.375, "band_gap_with_spin_orbit_eV": 0.41, "dimensions_of_bonding": 3, "is_polar": false, "nearest_neighbours_Å": {"Pt–O": 1.89, "Li–O": 1.91, "Rb–O": 2.75}, "neighbours": {"Rb1": "6 O (2 at 2.91, 2 at 3.03 and 2 at 3.05 Å)", "Rb2": "6 O at 2.75 to 3.26 Å and 1 Li at 3.25 Å [1 more O at 3.63 Å]", "Li": "4 O (2 at 1.91 and 2 at 1.95 Å) [LiO₄, with angles of 89, 118, 120 and 126°]", "Pt": "4 O (2 at 1.89 and 2 at 1.99 Å) [PtO₄ square]", "O1": "1 Pt at 1.89 Å, 1 Li at 1.95 Å and 4 Rb at 2.84 to 3.03 Å", "O2": "1 Li at 1.91 Å, 1 Pt at 1.99 Å and 5 Rb at 2.75 to 3.26 Å"}, "shortest_distances_of_other_pairs_Å": {"Li–Pt": 2.76, "Rb–Li": 3.22, "Rb–Pt": 3.43, "Rb–Rb": 3.56}, "lowest_mixture_of_other_formulas": [{"formula": "Rb4PtO4", "space_group": "C2/m", "share_of_atoms": 0.375, "formation_energy_eV_per_atom": -1.222, "structure_is_by_analogy": true}, {"formula": "Rb3PtO4", "space_group": "I4/mmm", "share_of_atoms": 0.333, "formation_energy_eV_per_atom": -1.207, "structure_is_from": "OQMD"}, {"formula": "Li2O", "space_group": "Fm-3m", "share_of_atoms": 0.167, "formation_energy_eV_per_atom": -1.982, "structure_is_from": "the Materials Project"}, {"formula": "Rb3Pt2O4", "space_group": "Cmcm", "share_of_atoms": 0.125, "formation_energy_eV_per_atom": -1.184, "structure_is_by_analogy": true}], "energy_above_that_mixture_meV_per_atom": -25}, "notes_on_the_results": {"notes": ["Through its 4 O, Li shares edges with 2 Pt. Through its 4 O, Pt shares edges with 2 Li. That count leaves out Rb.", "The relaxed crystal is itself among the listed phases, one built by analogy with a form of K₃LiPtO₄.", "The magnetic order is undecided, since the lowest states are too close to rank with confidence.", "The gap depends on the order: in r²SCAN and on the same k-points, another state, with a net moment of 2.0 μB per formula unit, has a gap that is 0.16 eV narrower.", "The band gap is direct, at a point near k = (0.29, 0.17, −0.21). The valence bands are as high at the zone-boundary point k = (0.5, 0.5, 0), to within 0.01 eV. The conduction bands are as low at the zone-boundary point k = (0, 0, 0.5), to within 0.01 eV. Here k is in the reciprocal axes of the conventional cell.", "Spin–orbit coupling changes the gap by at most a third, and on average narrows the direct gaps by under a third of the least one, so the bands are taken not to be inverted by it.", "Without a U, the gap in r²SCAN of a compound with moments on an open d shell can be several times too narrow."]}, "run_times": {"relaxation_and_ground_state": ["The learned potential PET-MAD, first guess at the structure, which DFT may not use (18 atoms): 17 s on 4 vCPUs (AMD EPYC).", "Our DFT code, r²SCAN single point, 3 runs (18 atoms): from 14 s (40 k-points, light settings) to 37 s (36 k-points, spin-polarised) on 4 vCPUs (Intel Xeon), summing to 75 s.", "Our DFT code, r²SCAN single point, 12 runs (spin-polarised): from 9 s (18 atoms, 48 k-points, light settings) to 30 s (36 atoms, 24 k-points, light settings) on 16 vCPUs (Intel Xeon), summing to 4.0 min.", "Our DFT code, r²SCAN relaxation (18 atoms, 120 k-points, spin-polarised, 11 steps): 75 s on 16 vCPUs (Intel Xeon).", "Our DFT code, r²SCAN single point with band energies, 3 runs (18 atoms, spin-polarised): from 18 s (40 k-points, bands at 19 k-points) to 88 s (120 k-points, bands at 150 k-points) on 16 vCPUs, summing to 2.5 min.", "Our DFT code, r²SCAN+SOC single point with band energies, 2 runs (18 atoms, 40 k-points): 45 s (with a search for the band edges over many further k-points) and 93 s (bands at 19 k-points) on 16 vCPUs (Intel Xeon).", "Together these used 2.8 vCPU-hours."]}}